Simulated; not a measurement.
{"formula": "ZrTi2ZnC", "space_group": "P4/mmm", "property": "electric field gradients and quadrupole couplings", "method": {"name": "r²SCAN", "program": "dft", "known_error": "In our tests on 74 crystals, none a known magnet or with a U, 83 quadrupole couplings lay typically 10% from the measured ones, but small ones can be far off, and in four salts with nearly degenerate d orbitals Fe's Mössbauer splittings were mostly 1.6 to 3 times too large."}, "notes": ["The gradients are for atoms at rest. Vzz is the tensor's principal value of largest size. A coupling is the size of eQVzz/h, for the isotope's tabulated quadrupole moment Q (Stone, IAEA, INDC(NDS)-0833, 2021).", "The gradients are those of the magnetic state, whose order, uneven filling of the orbitals or slight distortion can give a site a gradient or an asymmetry that the structure's symmetry forbids. Where it makes a site's atoms differ, the largest is given. An NQR line leaves out the hyperfine field of that order, which would split it."], "caution": "Some of these results are doubtful; see the notes after them.", "structure": {"cell": {"a": 4.182, "c": 4.476}, "sites": [["Zr", "1a", 0, 0, 0], ["Ti", "2e", 0, 0.5, 0.5], ["Zn", "1c", 0.5, 0.5, 0], ["C", "1b", 0, 0, 0.5]], "relaxed_in": "r²SCAN", "starting_structure": "a calculated one from the Alexandria database"}, "values": {"sites": {"Zr": {"Vzz_1e21_V_per_m2": -20.0, "asymmetry": 0.01, "isotope": "91Zr", "quadrupole_coupling_size_MHz": 85.2, "highest_NQR_line_MHz": 25.6}, "Ti": {"Vzz_1e21_V_per_m2": -13.3, "asymmetry": 0.04, "isotope": "49Ti", "quadrupole_coupling_size_MHz": 79.6, "highest_NQR_line_MHz": 17.0}, "Zn": {"Vzz_1e21_V_per_m2": 1.48, "asymmetry": 0.01, "Vzz_axis": "along c", "isotope": "67Zn", "quadrupole_coupling_size_MHz": 4.36, "highest_NQR_line_MHz": 1.31}, "C": {"Vzz_1e21_V_per_m2": 0.23, "asymmetry": 0.09}}}, "ground_state": {"method": "r²SCAN", "program": "dft", "energy_above_hull_meV_per_atom": 55, "magnetic_order": "antiferromagnetic", "kind_of_order_is_decided_in_this_method": false}, "notes_on_the_results": {"notes": ["At Zr, Ti and C, a coarser mesh of k-points may change the gradient by up to a quarter, or by 0.04 × 10²¹ V/m² where it is small.", "The remaining notes are on the crystal's structure and ground state.", "The magnetic order is undecided, since the lowest states are too close to rank with confidence. Only some starts reach its moments, and DFT often gives such a metal moments that the real one lacks, so this one's may not be real."]}, "run_times": {"this_property": ["r²SCAN single point with electric field gradients, 2 runs (10 atoms, spin-polarised): 68 s (1,296 k-points) and 2.2 min (14×14×14 k-mesh) on 16 vCPUs (AMD EPYC)."]}}